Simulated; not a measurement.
{"formula": "PtSe2", "space_group": "P-3m1", "property": "the optical frequencies, with the atoms that move in each", "method": {"name": "lattice dynamics at Γ, starting from the crystal as relaxed in rev-vdW-DF2", "program": "VASP 6.6.1", "run_in": "rev-vdW-DF2", "as_run": ["VASP calculated the vibrations at Γ from displacements in rev-vdW-DF2, for the relaxed crystal."], "in_general": "The harmonic frequencies at the zone centre of the primitive cell are calculated in the ground state's own method and magnetic order, for a metal or an insulator. They leave out the longitudinal shift, anharmonicity and the rest of the zone, so they can't show that a crystal is stable. Against 15 or more crystals' measurements, r²SCAN's and HSE06's highest frequency was typically 2 or 3% off, more if soft. Our DFT code gives the force constants, or VASP the forces on displaced atoms, from which our own scripts take them. The scripts impose the crystal's symmetry and the acoustic sum rule, and find the modes."}, "notes": ["VASP calculated the vibrations at Γ from displacements in rev-vdW-DF2, for the relaxed crystal."], "values": {"lowest_optical_vibration_at_Γ_in_cm⁻¹": 159, "highest_vibration_at_Γ_without_the_longitudinal_shift_in_cm⁻¹": 213}, "structure": {"cell": {"a": 3.784, "c": 4.987}, "sites": [["Pt", "1a", 0, 0, 0], ["Se", "2d", "1/3", "2/3", 0.2594]], "relaxed_in": "rev-vdW-DF2", "starting_structure": "a measured one from the Crystallography Open Database"}, "notes_on_the_results": {"notes": ["Optical vibrations at Γ in cm⁻¹, each with the element that has the largest share of its kinetic energy: 159 (×2, 100% Se), 197 (100% Se), 206 (×2, 55% Se), 213 (55% Se).", "Each element's frequency in cm⁻¹, if one of its atoms moved in every primitive cell, all in step, with the other atoms held, as a root mean square over sites and directions: Pt 139 and Se 164. That leaves out the forces between an atom and its own copies, the nearest 3.8 Å away, so an atom that moved alone could be far faster. The root mean square of all the frequencies at Γ, with the three acoustic ones as zero, is 156 cm⁻¹."]}, "run_times": {"this_calculation": ["VASP, rev-vdW-DF2 forces in one displaced cell for Γ phonons, 3 runs (3 atoms, 3,757 k-points): 2.6 to 3.9 min each on 16 vCPUs, summing to 10 min."]}}